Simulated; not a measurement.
{"formula": "NbFe4Sn", "space_group": "F-43m", "property": "Mössbauer parameters", "of": {"nucleus": "119Sn"}, "method": {"name": "r²SCAN", "program": "dft", "known_error": "In our tests its isomer shifts missed 27 measured ones by 0.12 mm/s on average, and its splittings were typically a quarter off, and too large for tin(II)."}, "notes": ["The parameters are for atoms at rest. Velocities are for the γ ray of 23.87 keV.", "The hyperfine field rests on the calculated magnetic order, leaves out its orbital and dipolar parts, and isn't given as a value. At Sb in Pd₂MnSb it was 15% too large (Phys. Rev. C 13, OSTI 7362589).", "The isomer shift is against CaSnO₃ or SnO₂, from the density at the nucleus by a straight line that is fitted to the measured shifts of 27 sites. How well it ranks similar crystals hasn't been tested.", "The values leave out spin–orbit coupling.", "The remaining notes are on the crystal's structure and ground state.", "r²SCAN puts the magnetic metals Cr, Fe and Co too low in energy beside many of their compounds, so one that has been made can seem unstable, most of all where that element is among its competing phases.", "r²SCAN can give a metal moments that are too large, or that the real one lacks, and can choose the wrong order."], "structure": {"cell": {"a": 6.971}, "sites": [["Nb", "4a", 0, 0, 0], ["Fe", "16e", 0.6252, 0.6252, 0.6252], ["Sn", "4c", 0.25, 0.25, 0.25]], "relaxed_in": "r²SCAN", "starting_structure": "a calculated one from the Open Quantum Materials Database"}, "values": {"sites": {"Sn": {"isomer_shift_mm_per_s": 1.23, "quadrupole_splitting_mm_per_s": 0, "contact_hyperfine_field_T": null}}}, "ground_state": {"method": "r²SCAN", "program": "dft", "energy_above_hull_meV_per_atom": 17, "magnetic_order": "ferrimagnetic"}, "notes_on_the_results": {"notes": ["At Sn the calculation gives a contact hyperfine field of +37.7 T, counted as positive along the crystal's net spin moment.", "By Löwdin's projections, Sn's valence shell holds 1.35 s and 3.34 p electrons. These counts move charge from anions to cations, so they compare only between sites with like neighbours, and to about 0.03 electron. In a few test crystals an s electron was worth about +3.6 mm/s of shift, and a p electron −0.4."]}, "run_times": {"this_property": ["r²SCAN single point with electric field gradients (6 atoms, 17×17×17 k-mesh, spin-polarised): 35 s on 16 vCPUs (AMD EPYC).", "r²SCAN single point with electric field gradients (6 atoms, 13×13×13 k-mesh, spin-polarised): 73 s on 4 vCPUs (AMD EPYC).", "r²SCAN single point (6 atoms, 1,024 k-points, spin-polarised): 43 s on 4 vCPUs (AMD EPYC).", "Together these used 17 vCPU-minutes."]}}